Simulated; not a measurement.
{"material": "HfO2 with La on 12.5% of the cation sites and compensating vacancies on 3.12% of the O sites, as a (111) film at -2% biaxial strain", "series": ["HfO2 with 2n La on cation sites and n anion vacancies, in a cell of 32 formula units, as a (111) film at -2% strain: the number n changes", "Fluorite oxides with 4 La on cation sites and 2 anion vacancies, in a cell of 32 formula units, as a (111) film at -2% strain: the host changes", "HfO2 with 4 X on cation sites and 2 anion vacancies, in a cell of 32 formula units, as a (111) film at -2% strain: the element X changes", "HfO2 with 4 La on cation sites and 2 anion vacancies, in a cell of 32 formula units, as a (111) film: the strain changes"], "method": "Plane-wave PAW DFT in our DFT code, with static nuclei, in a neutral periodic cell of 32 formula units, Hf28La4O62. Structures were searched with the learned potential PET-MAD, which also proposed the steps, and relaxed on r²SCAN+rVV10's forces at the k-point (¼, ¼, ¼). Values in r²SCAN, PBEsol and LDA are each relaxed again in that functional, on its own lattice, and HSE06's are single points on the r²SCAN+rVV10 structures. Energies, gaps and charges are taken on four k-points that include Γ, after a search for lower electronic states, which also tries spin in the main method, and in the others if the gap is narrow. A gap is between the last filled and the first empty level there, a defect's included. The smooth cutoff is centred at 570 eV, or 510 eV in HSE06. The film is a bulk cell with no surfaces, whose plane is held at this strain from the same composition's stress-free polar phase (positive is tensile). It can stretch and shear out of that plane. The polar phase's long axis is a, its polar and spacer layers alternate along b, and its polar axis is c. Space groups are those of the pure oxides. Each phase was tested for a plateau by relaxing its atoms further, towards 0.001 eV/Å, and then its cell if they moved, and any fall of over 0.5 meV per formula unit was kept. The cations are in one fixed quasi-random arrangement. Coordinations are Hoppe's effective ones, with their weighted bond lengths. PET-MAD tried each compensating vacancy or guest anion on each site in turn, separately in each stress-free phase. With several such vacancies that reaches only a few of their arrangements, so a phase's lowest one may lie several to tens of meV per formula unit under the one that is given. The search for the tetragonal phase leans against forms in which Hf and Zr lose their eighth bond, and of two searches for a sevenfold phase, one that keeps it whole is preferred to one that half collapses. Each rival phase is clamped to the same plane, in the lowest of the orientations that fit it best. The polar phase has the film's named orientation, and is listed again in its own lowest one, which is the fair match for its rivals. Lattices are in the first one's axes. The orientations that are tried follow the pure phase's shape and symmetry, so with dopants or vacancies an untried one can lie lower. The other methods keep the main one's orientations, which needn't be their lowest, as the functionals differ in how far they favour a denser one. A phase that wasn't found may last in an orientation that fits less well. Two cells' levels are lined up by the mean electrostatic potential at their O atoms. There is no vibrational, surface or interface energy.", "known_errors": ["The checks against measurements give mean differences, for r²SCAN+rVV10 unless another method is named. Our marks were set beforehand. A value's is in brackets, and changes between compositions or stresses have to be within 50% of their size, with 80% going the right way.", "The polar phase's lattice constants, against measured ones of HfO2 with Ce, Y or Zr and of ZrO2: 0.6% off on 16 values (mark 1%). This met our marks.", "The HSE06 gap, against a film of Hf0.5Zr0.5O2: 6% too high on 1 value (mark 10%). This met our marks.", "The tetragonal phase's energy over the monoclinic's at 0 K, against the heats of that change in hot HfO2 and ZrO2: 28% too high on 2 values (mark 30%); the change is 98% off. This missed our marks.", "Whether the dopants with which one lab found a high remanent polarisation (Y, La, Sr, Ba, Nd, Sm and Er) favour polar over monoclinic HfO2, at 6.25%, more than those with a low one (Al, Ga, In, Mg, Co and Ni): 42 of 42 pairs go the right way. This met our marks. The order within either group wasn't tested.", "Which way HfO2's phases move with more Y, Sr, Ba, Mg or Ce, against experiment: 5 of 6 go the right way. This met our marks. The wrong one is Mg's.", "Other dopants weren't checked, nor the effects of vacancies or strain.", "VASP's r²SCAN+rVV10 differs by 6% on 23 energies (of 36 meV per formula unit on average).", "In undoped crystals, on 33 energies (of 47 meV per formula unit on average), the differences from the RPA are 6% for r²SCAN+rVV10, 33% for r²SCAN, 13% for PBEsol, 35% for LDA and 50% for HSE06.", "A doped cell's stress-free phases are searched twice, the second time harder. So a lower form may remain.", "Another quasi-random arrangement of the dopants changed 84 energies between phases by 24% on average, and 28 meV per formula unit at most."], "phases": {"polar orthorhombic (Pca2₁)": {"search": "PET-MAD relaxed 1 start, of which 0 kept this phase, and r²SCAN+rVV10 refined 1.", "not_found": "In r²SCAN+rVV10 it distorted past our own limits for counting it as that phase, or changed its variant. It ended 0.35 Å rms from the pure polar phase, with 5 atoms over 0.7 Å from its sites, and 31% of the way to the antipolar phase. That end lies at -4.1 meV per formula unit from the antipolar phase."}, "monoclinic (P2₁/c)": {"search": "PET-MAD relaxed 2 starts, of which 0 kept this phase, and r²SCAN+rVV10 refined 1.", "not_found": "In r²SCAN+rVV10 it distorted past our own limits for counting it as that phase. It ended 0.44 Å rms from the pure monoclinic phase, with 9 atoms over 0.7 Å from its sites, and 41% of the way to the polar phase. That end lies at +11.9 meV per formula unit from the antipolar phase."}, "antipolar orthorhombic (Pbca)": {"search": "PET-MAD relaxed 22 starts, of which 22 kept this phase, and r²SCAN+rVV10 refined 4.", "r²SCAN+rVV10": {"a_b_c_A": [5.245, 5.016, 5.125], "angles_deg": [88.8, 88.2, 88.8], "volume_per_cation_site_A3": 33.67, "by_element": {"La": {"coordination": 6.9, "bond_A": 2.406, "bader_charge_e": 2.14}, "Hf": {"coordination": 6.5, "bond_A": 2.117, "bader_charge_e": 2.71}, "O": {"coordination": 3.2, "bond_A": 2.127, "bader_charge_e": -1.36}}, "mean_stress_in_the_plane_GPa": -6.4}, "r²SCAN": {"a_b_c_A": [5.259, 5.033, 5.141], "angles_deg": [88.7, 88.2, 88.8]}, "PBEsol": {"a_b_c_A": [5.237, 5.017, 5.122], "angles_deg": [88.8, 88.2, 88.8]}, "LDA": {"a_b_c_A": [5.192, 4.973, 5.076], "angles_deg": [88.8, 88.2, 88.7]}, "gap_eV": {"r²SCAN+rVV10": 4.42, "r²SCAN": 4.46, "PBEsol": 3.91, "LDA": 3.88, "HSE06": 5.52}, "lowest_sites_found": [{"what": "anion vacancy", "bonded_sites": ["Hf", "Hf", "La"], "nearest_dopant_A": 2.0, "nearest_vacancy_A": 6.5}, {"what": "anion vacancy", "bonded_sites": ["Hf", "Hf", "La"], "nearest_dopant_A": 2.0, "nearest_vacancy_A": 6.5}]}, "tetragonal (P4₂/nmc)": {"search": "PET-MAD relaxed 27 starts, of which 26 kept this phase, and r²SCAN+rVV10 refined 4.", "not_found": "In r²SCAN+rVV10 it distorted past our own limits for counting it as that phase. It ended 0.45 Å rms from the pure cubic phase, with 12 atoms over 0.7 Å from its sites, and 31% of the way to the antipolar phase. That end lies at -53.5 meV per formula unit from the antipolar phase."}, "non-polar orthorhombic (Pbcn)": {"search": "PET-MAD relaxed 6 starts, of which 0 kept this phase, and r²SCAN+rVV10 refined 1.", "not_found": "In r²SCAN+rVV10 it relaxed to a structure nearer to the polar phase. It ended 0.39 Å rms from the pure polar phase, with 11 atoms over 0.7 Å from its sites, and 46% of the way to the tetragonal phase. That end lies at -2.2 meV per formula unit from the antipolar phase."}, "best-oriented polar": {"search": "PET-MAD relaxed 5 starts, of which 0 kept this phase, and r²SCAN+rVV10 refined 1.", "not_found": "In r²SCAN+rVV10 it distorted past our own limits for counting it as that phase. It ended 0.35 Å rms from the pure polar phase, with 5 atoms over 0.7 Å from its sites, and 30% of the way to the antipolar phase. That end lies at -4.0 meV per formula unit from the antipolar phase."}}, "r²SCAN+rVV10_structure_of_the_polar_start's_end": {"cell_A": [[10.418, 0.21, 0.185], [0.092, 10.194, 0.185], [0.092, 0.21, 10.271]], "fractional_positions": {"La": "0.0077 0.9994 0.0082; 0.2510 0.4930 0.2426; 0.5018 0.4849 0.5086; 0.5097 0.7678 0.7481", "Hf": "0.0069 0.0110 0.4941; 0.9752 0.2492 0.2461; 0.9780 0.2512 0.7416; 0.0136 0.5123 0.0010; 0.0177 0.5172 0.5085; 0.9915 0.7453 0.2563; 0.9854 0.7450 0.7484; 0.2333 0.0149 0.2535; 0.2236 0.0113 0.7391; 0.2614 0.2342 0.9800; 0.2545 0.2403 0.4961; 0.2413 0.5131 0.7511; 0.2710 0.7471 0.0009; 0.2666 0.7459 0.4988; 0.5102 0.0087 0.0112; 0.4983 0.9994 0.4981; 0.4952 0.2328 0.2601; 0.4784 0.2195 0.7481; 0.5030 0.5058 0.9860; 0.4905 0.7384 0.2508; 0.7366 0.0054 0.2597; 0.7535 0.9966 0.7743; 0.7582 0.2473 0.9982; 0.7591 0.2513 0.4936; 0.7566 0.5128 0.2633; 0.7634 0.5094 0.7692; 0.7609 0.7368 0.0081; 0.7635 0.7364 0.5024", "O": "0.1408 0.1613 0.1275; 0.1070 0.1529 0.3719; 0.1146 0.1484 0.6184; 0.1250 0.1650 0.8627; 0.0544 0.4108 0.1714; 0.1501 0.3973 0.4373; 0.0784 0.4145 0.6887; 0.1858 0.4166 0.9477; 0.1261 0.6677 0.1181; 0.1165 0.6519 0.3834; 0.1337 0.6485 0.6246; 0.1134 0.6437 0.8703; 0.0695 0.9200 0.2137; 0.1814 0.9214 0.4366; 0.0547 0.9164 0.6739; 0.1830 0.8973 0.9010; 0.3820 0.1295 0.1238; 0.3665 0.1022 0.3724; 0.3691 0.1179 0.6186; 0.3633 0.0942 0.8711; 0.3833 0.3431 0.3795; 0.3326 0.3576 0.6475; 0.4149 0.3485 0.8846; 0.3990 0.6302 0.1147; 0.3670 0.6245 0.3711; 0.3710 0.6212 0.6328; 0.3650 0.6095 0.8791; 0.3200 0.8571 0.1760; 0.4363 0.8387 0.4240; 0.3266 0.8723 0.6503; 0.4301 0.8517 0.9434; 0.6360 0.1447 0.1350; 0.6112 0.1314 0.3969; 0.6141 0.1418 0.8828; 0.4564 0.3814 0.1345; 0.6460 0.3705 0.3533; 0.6027 0.2889 0.6157; 0.6604 0.3962 0.9036; 0.6378 0.6171 0.1327; 0.6324 0.6472 0.3744; 0.6523 0.6038 0.6326; 0.6330 0.6383 0.8886; 0.5741 0.9092 0.1834; 0.6745 0.9008 0.4309; 0.5820 0.0032 0.6769; 0.6659 0.9012 0.9322; 0.8733 0.1290 0.1348; 0.8605 0.1122 0.3767; 0.8607 0.1124 0.6236; 0.8618 0.1301 0.8708; 0.8074 0.3677 0.1422; 0.8958 0.3658 0.3972; 0.8341 0.3645 0.6464; 0.9170 0.3668 0.9010; 0.8894 0.6212 0.1311; 0.8750 0.6126 0.3828; 0.8939 0.6174 0.6354; 0.8718 0.6162 0.8853; 0.8283 0.8571 0.1642; 0.9240 0.8467 0.4318; 0.7867 0.8326 0.6752; 0.8958 0.8563 0.8912"}}, "run_times": ["one phase's search with PET-MAD, and its r²SCAN+rVV10 relaxations in our DFT code, 4 runs (94 atoms): 1,418 to 2,703 s each on 4 vCPUs (AMD EPYC, Intel Xeon).", "one phase's search with PET-MAD, and its r²SCAN+rVV10 relaxations in our DFT code, 6 runs (94 atoms): 1,472 to 4,107 s each on 8 vCPUs (AMD EPYC).", "tighter r²SCAN+rVV10 relaxations of the phases in our DFT code, 2 runs (94 atoms): 91 to 96 s each on 8 vCPUs (AMD EPYC 9755, Intel Xeon).", "one phase's r²SCAN+rVV10 relaxations in our DFT code as a clamped film, with starts and steps from PET-MAD, 6 runs (94 atoms): 167 to 1,363 s each on 8 vCPUs (AMD EPYC, AMD EPYC 9755, Intel Xeon).", "r²SCAN+rVV10 single points in our DFT code, with a search for lower electronic states and Bader charges (94 atoms): 2,035 s on 8 vCPUs (AMD EPYC 9755).", "the phases, bands and saddle relaxed again in r²SCAN, in our DFT code, with steps from PET-MAD (94 atoms): 141 s on 8 vCPUs (Intel Xeon 6975P-C).", "tighter r²SCAN relaxations of the phases in our DFT code (94 atoms): 93 s on 8 vCPUs (AMD EPYC 9755).", "r²SCAN single points in our DFT code, with a search for lower electronic states (94 atoms): 99 s on 8 vCPUs (AMD EPYC 9755).", "the phases, bands and saddle relaxed again in PBEsol, in our DFT code, with steps from PET-MAD (94 atoms): 147 s on 8 vCPUs (AMD EPYC 9755).", "tighter PBEsol relaxations of the phases in our DFT code (94 atoms): 64 s on 8 vCPUs (AMD EPYC 9755).", "PBEsol single points in our DFT code, with a search for lower electronic states (94 atoms): 31 s on 8 vCPUs (AMD EPYC 9755).", "the phases, bands and saddle relaxed again in LDA, in our DFT code, with steps from PET-MAD (94 atoms): 116 s on 8 vCPUs (AMD EPYC 9755).", "tighter LDA relaxations of the phases in our DFT code (94 atoms): 54 s on 8 vCPUs (AMD EPYC 9755).", "LDA single points in our DFT code, with a search for lower electronic states (94 atoms): 37 s on 8 vCPUs (AMD EPYC 9755).", "HSE06 single points in our DFT code, with a search for lower electronic states (94 atoms): 15 s on one H100."]}